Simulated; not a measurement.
{"formula": "Pd3Bi2Sb2", "space_group": "C2/m", "property": "orbital make-up of the electronic states", "method": {"name": "r²SCAN, with Löwdin's projections of the states", "program": "our DFT code", "known_error": "In our tests on 61 crystals, our DFT code and VASP agreed within 0.05 eV on a centre and 1 point on a share nine times in ten, but another choice of orbitals often changes a share by 10 to 60% of itself, and typically moves a centre by 0.1 eV, or by 0.3 for an early metal's d and 0.7 for a metal's p."}, "notes": ["Our DFT code projects the states on free atoms' orbitals, made orthogonal by Löwdin's method, and our own script averages over energy, so counts and shares are approximate.", "A shell's centre is the mean energy of the middle 80% of its filled states, over all its element's atoms, and its marks are the means around their 10% and 90% points. Its count includes its share of the bonds, so a formally empty shell has one too.", "Energies are from the Fermi level, and states are counted down to −12 eV, or −17 for Bi 6s, Bi 6p, Sb 5s and Sb 5p. A shell may have gaps between its marks, so its centre is a mean and needn't be a level. Weight in a distant band can pull a mark far out, and the centre too.", "Densities of states are of both spins, and are converged to about 5%, except beside narrow peaks and in dips. Those at the Fermi level are averaged over about 0.1 eV, so beside a steep edge they take in its tail.", "The rest of the states lies in shells that aren't named, such as most elements' outer s, or in no orbital, as between the atoms. Most metals' empty p shells aren't projected on, so their neighbours' counts and shares take in part of that weight.", "These states are calculated without spin–orbit coupling, which would split Bi 6p and Sb 5p."], "values": {"filled_shells": {"Pd 4d": {"electrons_per_atom": 9.3, "centre_eV": -3.26, "lower_mark_eV": -4.8, "upper_mark_eV": -1.8}, "Bi 6s": {"electrons_per_atom": 1.9, "centre_eV": -10.9, "lower_mark_eV": -12.4, "upper_mark_eV": -4.5}, "Bi 6p": {"electrons_per_atom": 3.0, "centre_eV": -3.17, "lower_mark_eV": -5.9, "upper_mark_eV": -0.7}, "Sb 5s": {"electrons_per_atom": 1.7, "centre_eV": -9.44, "lower_mark_eV": -11.0, "upper_mark_eV": -3.2}, "Sb 5p": {"electrons_per_atom": 3.2, "centre_eV": -3.34, "lower_mark_eV": -6.1, "upper_mark_eV": -0.6}}, "states_at_the_fermi_level_per_eV_per_atom": 0.4, "mean_states_per_eV_per_atom_in_ranges_from_the_fermi_level": {"−1.5 to 0 eV": 0.53, "−0.3 to 0 eV": 0.42, "0 to 0.3 eV": 0.41, "0 to 1.5 eV": 0.41}, "shares_at_the_fermi_level_percent": {"Sb 5p": 35, "Bi 6p": 28, "Pd 4d": 23, "Sb 5s": 4, "Bi 6s": 2, "the rest": 8}, "states_at_the_fermi_level_per_eV_per_atom_of_its_element": {"Pd 4d": 0.21, "Bi 6s": 0.031, "Bi 6p": 0.39, "Sb 5s": 0.05, "Sb 5p": 0.48}}, "structure": {"cell": {"a": 12.984, "b": 4.161, "c": 6.05, "beta": 92.12}, "sites": [["Pd", "2a", 0, 0, 0], ["Pd", "4i", 0.2688, 0, 0.345], ["Bi", "4i", 0.3528, 0, 0.9122], ["Sb", "4i", 0.1008, 0, 0.625]], "relaxed_in": "r²SCAN", "starting_structure": "a calculated one from the Alexandria database"}, "ground_state": {"method": "r²SCAN", "program": "our DFT code", "energy_above_hull_meV_per_atom": 89, "magnetic_order": "none"}, "notes_on_the_results": {"notes": ["Within 1.5 eV of the Fermi level the density of states, per eV and atom and averaged over about 0.1 eV, is highest (0.65) at the lower end of that range. Within 1.5 eV of the Fermi level it is lowest (0.35) at +0.60 eV."]}, "run_times": {"this_property": ["Our DFT code, r²SCAN single point with density of states (7 atoms, 486 k-points, 3,179-point k-mesh for the density of states): 93 s on 16 vCPUs (Intel Xeon)."]}}